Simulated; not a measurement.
{"material": "GaN with Sc on 8.33% of the cation sites, as a (0001) film at -3% biaxial strain", "series": ["GaN with 4 Sc on cation sites, in a cell of 48 formula units, as a film: the strain changes", "GaN with 4 X on cation sites, in a cell of 48 formula units, as a film at -3% strain: the element X changes", "GaN with n Sc on cation sites, in a cell of 48 formula units, as a film at -3% strain: the number n changes"], "method": "Plane-wave PAW DFT in our DFT code, with static nuclei, in a neutral periodic cell of 48 formula units, Ga44Sc4N48. Structures were searched with the learned potential PET-MAD, which also proposed the steps, and relaxed on r²SCAN+rVV10's forces at the k-point (¼, ¼, ¼). Values in r²SCAN, PBEsol and LDA are each relaxed again in that functional, on its own lattice, and HSE06's are single points on the r²SCAN+rVV10 structures. Energies, gaps and charges are taken on four k-points that include Γ, after a search for lower electronic states, which also tries spin in the main method, and in the others if the gap is narrow. A gap is between the last filled and the first empty level there, a defect's included. The smooth cutoff is centred at 570 eV, or 510 eV in HSE06. The film is a bulk cell with no surfaces, whose plane is held at this strain from the same composition's stress-free wurtzite phase (positive is tensile). Its height is free. The cations are in one fixed quasi-random arrangement. Coordinations are Hoppe's effective ones, with their weighted bond lengths. The layered structure is the wurtzite's own cell, relaxed with each column's mean buckling held at zero, so it needn't be a minimum. Two cells' levels are lined up by the mean electrostatic potential at their N atoms. There is no vibrational, surface or interface energy.", "known_errors": ["The checks against measurements give mean differences, for r²SCAN+rVV10 unless another method is named. Our marks were set beforehand. A value's is in brackets, and changes between compositions or stresses have to be within 50% of their size, with 80% going the right way.", "The lattice constant a, against AlScN and GaScN films: 0.8% off on 13 values (mark 1%); the changes are 31% off; 9 of 9 go the right way. This met our marks.", "The ratio c/a, against AlScN, AlBN, GaScN and ZnMgO films: 0.9% off on 20 values (mark 1.5%); the changes are 33% off; 12 of 12 go the right way. This met our marks.", "The HSE06 gap, against AlScN, AlBN, AlYN and ZnMgO films: 12% off on 13 values (mark 10%); the changes are 39% off; 7 of 8 go the right way. This missed our marks.", "The dopant's share past which rock salt is lower than wurtzite, against where it first appears in films: 33% off on 4 values (mark 25%). This missed our marks. It's 49% against 35 to 40% in AlScN, 37% against 58% in ZnMgO, and 19% against 30% in AlCrN.", "Other dopants weren't checked, nor the effects of vacancies or strain.", "VASP's r²SCAN+rVV10 differs by 1% on 7 energies (of 339 meV per formula unit on average).", "In undoped crystals, on 33 energies (of 350 meV per formula unit on average), the differences from the RPA are 3% for r²SCAN+rVV10, 5% for r²SCAN, 9% for PBEsol, 6% for LDA and 4% for HSE06.", "A doped cell's stress-free phases are searched twice, the second time harder. So a lower form may remain.", "Another quasi-random arrangement of the dopants changed 36 energies between phases by 5% on average, and 27 meV per formula unit at most."], "energy_over_the_wurtzite_phase_meV_per_formula_unit": {"layered hexagonal (held flat)": {"r²SCAN+rVV10": 655.4, "r²SCAN": 628.7, "PBEsol": 616.0, "LDA": 653.6, "HSE06": 630.3, "methods_agree_on_the_sign": "yes"}}, "lowest_of_these": {"r²SCAN+rVV10": "wurtzite", "r²SCAN": "wurtzite", "PBEsol": "wurtzite", "LDA": "wurtzite", "HSE06": "wurtzite"}, "changes": {"from": "GaN with Sc on 8.33% of the cation sites, as a (0001) film at 0% biaxial strain", "the layered hexagonal (held flat) phase's energy over the wurtzite phase's, in meV per formula unit": {"r²SCAN+rVV10": 141.0, "r²SCAN": 120.9, "PBEsol": 127.4, "LDA": 141.4, "HSE06": 115.3, "methods_agree_on_the_sign": "yes"}, "the wurtzite phase's gap, in eV": {"r²SCAN+rVV10": 0.08, "r²SCAN": 0.09, "PBEsol": 0.06, "LDA": 0.05, "HSE06": 0.11, "methods_agree_on_the_sign": "yes"}, "the wurtzite phase's last filled and first empty levels, in eV": {"HSE06": [0.06, 0.17]}}, "phases": {"wurtzite": {"search": "PET-MAD relaxed 17 starts, of which 17 kept this phase, and r²SCAN+rVV10 refined 1.", "r²SCAN+rVV10": {"a_A": 3.109, "c_A": 5.283, "c_over_a": 1.699, "mean_u": 0.3694, "least_and_most_buckling_of_a_column_A": [0.63, 0.72], "volume_per_cation_site_A3": 22.12, "by_element": {"Ga": {"coordination": 4.0, "bond_A": 1.921, "bader_charge_e": 1.67}, "Sc": {"coordination": 4.0, "bond_A": 2.034, "bader_charge_e": 1.88}, "N": {"coordination": 4.0, "bond_A": 1.928, "bader_charge_e": -1.69}}, "mean_stress_in_the_plane_GPa": -13.7}, "r²SCAN": {"a_A": 3.116, "c_A": 5.292}, "PBEsol": {"a_A": 3.114, "c_A": 5.293}, "LDA": {"a_A": 3.085, "c_A": 5.248}, "gap_eV": {"r²SCAN+rVV10": 2.64, "r²SCAN": 2.65, "PBEsol": 2.16, "LDA": 2.39, "HSE06": 3.54}}, "layered hexagonal (held flat)": {"r²SCAN+rVV10": {"a_A": 3.109, "c_A": 5.838, "c_over_a": 1.878, "mean_u": 0.5, "least_and_most_buckling_of_a_column_A": [0.0, 0.0], "volume_per_cation_site_A3": 24.44, "by_element": {"Ga": {"coordination": 3.2, "bond_A": 1.849, "bader_charge_e": 1.64}, "Sc": {"coordination": 4.2, "bond_A": 2.058, "bader_charge_e": 1.92}, "N": {"coordination": 3.2, "bond_A": 1.857, "bader_charge_e": -1.66}}, "mean_stress_in_the_plane_GPa": -16.8}, "r²SCAN": {"a_A": 3.116, "c_A": 5.909}, "PBEsol": {"a_A": 3.114, "c_A": 5.863}, "LDA": {"a_A": 3.085, "c_A": 5.786}, "gap_eV": {"r²SCAN+rVV10": 2.14, "r²SCAN": 2.16, "PBEsol": 1.7, "LDA": 1.87, "HSE06": 2.96}, "last_filled_and_first_empty_levels'_shifts_from_the_wurtzite_phase_eV": {"HSE06": [-0.1, -0.68]}}}, "r²SCAN+rVV10_structure_of_the_wurtzite_phase": {"cell_A": [[9.328, 0.0, 0.0], [0.0, 10.771, 0.0], [0.0, 0.0, 10.566]], "fractional_positions": {"Ga": "0.9992 0.0011 0.0002; 0.1657 0.2501 0.9995; 0.0008 0.1670 0.2501; 0.1635 0.4161 0.2479; 0.9977 0.9997 0.4997; 0.1638 0.2507 0.4994; 0.0000 0.1668 0.7494; 0.1648 0.4168 0.7527; 0.9988 0.5004 0.9998; 0.1652 0.7497 0.0004; 0.0008 0.6667 0.2497; 0.1641 0.9161 0.2472; 0.9972 0.4993 0.5002; 0.1634 0.7512 0.4991; 0.0006 0.6658 0.7496; 0.1640 0.9160 0.7536; 0.3327 0.0000 0.0000; 0.5004 0.2482 0.0033; 0.3312 0.1683 0.2477; 0.5019 0.4133 0.2475; 0.5028 0.2479 0.4962; 0.3321 0.1648 0.7521; 0.3317 0.5010 0.0043; 0.4988 0.7508 0.9971; 0.3315 0.6705 0.2479; 0.5002 0.9183 0.2466; 0.5018 0.7519 0.5030; 0.3308 0.6691 0.7521; 0.5009 0.9170 0.7532; 0.6677 0.0005 0.9997; 0.8334 0.2497 0.9995; 0.6681 0.1656 0.2498; 0.8349 0.4140 0.2500; 0.6701 0.9988 0.4993; 0.8336 0.2494 0.4996; 0.6676 0.1636 0.7486; 0.8359 0.4159 0.7502; 0.6683 0.4993 0.0010; 0.8352 0.7514 0.9973; 0.8356 0.9186 0.2494; 0.6712 0.4989 0.5015; 0.8348 0.7505 0.5033; 0.6687 0.6682 0.7496; 0.8347 0.9175 0.7503", "Sc": "0.3335 0.0002 0.5004; 0.5010 0.4140 0.7540; 0.3325 0.5012 0.4956; 0.6667 0.6682 0.2515", "N": "0.0002 0.0024 0.1836; 0.1653 0.2506 0.1827; 0.9991 0.1654 0.4347; 0.1559 0.4133 0.4298; 0.0004 0.0007 0.6844; 0.1670 0.2503 0.6850; 0.9997 0.1669 0.9336; 0.1659 0.4170 0.9370; 0.9984 0.5007 0.1836; 0.1649 0.7497 0.1834; 0.9985 0.6652 0.4348; 0.1574 0.9143 0.4297; 0.0004 0.4994 0.6847; 0.1652 0.7513 0.6843; 0.0002 0.6660 0.9333; 0.1651 0.9164 0.9373; 0.3316 0.0010 0.1853; 0.5005 0.2465 0.1858; 0.3317 0.1755 0.4297; 0.5109 0.4129 0.4311; 0.3317 0.9977 0.6957; 0.4996 0.2395 0.6792; 0.3330 0.1674 0.9364; 0.4987 0.4163 0.9482; 0.3329 0.5007 0.1898; 0.4924 0.7545 0.1783; 0.3335 0.6784 0.4306; 0.5098 0.9140 0.4296; 0.3265 0.5039 0.6895; 0.4993 0.7506 0.6877; 0.3317 0.6669 0.9358; 0.5007 0.9180 0.9363; 0.6682 0.0001 0.1834; 0.8344 0.2485 0.1840; 0.6693 0.1643 0.4337; 0.8341 0.4150 0.4341; 0.6676 0.9976 0.6841; 0.8332 0.2495 0.6842; 0.6665 0.1669 0.9336; 0.8337 0.4159 0.9340; 0.6690 0.4928 0.1825; 0.8418 0.7550 0.1799; 0.6677 0.6664 0.4465; 0.8342 0.9152 0.4341; 0.6751 0.5030 0.6837; 0.8357 0.7516 0.6870; 0.6670 0.6666 0.9352; 0.8336 0.9180 0.9337"}}, "run_times": ["one phase's search with PET-MAD, and its r²SCAN+rVV10 relaxations in our DFT code (96 atoms): 119 s on 4 vCPUs (AMD EPYC).", "one phase's search with PET-MAD, and its r²SCAN+rVV10 relaxations in our DFT code (96 atoms): 130 s on 8 vCPUs (AMD EPYC).", "one phase's r²SCAN+rVV10 relaxations in our DFT code as a clamped film, with starts and steps from PET-MAD (96 atoms): 109 s on 8 vCPUs (AMD EPYC).", "one route's r²SCAN+rVV10 relaxations and elastic bands in our DFT code, with starts and steps from PET-MAD (96 atoms): 3,033 s on 8 vCPUs (AMD EPYC).", "r²SCAN+rVV10 single points in our DFT code, with a search for lower electronic states and Bader charges (96 atoms): 739 s on 8 vCPUs (Intel Xeon).", "the phases, bands and saddle relaxed again in r²SCAN, in our DFT code, with steps from PET-MAD (96 atoms): 654 s on 8 vCPUs (AMD EPYC).", "r²SCAN single points in our DFT code, with a search for lower electronic states (96 atoms): 446 s on 8 vCPUs (Intel Xeon).", "the phases, bands and saddle relaxed again in PBEsol, in our DFT code, with steps from PET-MAD (96 atoms): 644 s on 8 vCPUs (AMD EPYC).", "PBEsol single points in our DFT code, with a search for lower electronic states (96 atoms): 62 s on 8 vCPUs (Intel Xeon).", "the phases, bands and saddle relaxed again in LDA, in our DFT code, with steps from PET-MAD (96 atoms): 500 s on 8 vCPUs (Intel Xeon).", "LDA single points in our DFT code, with a search for lower electronic states (96 atoms): 49 s on 8 vCPUs (AMD EPYC).", "HSE06 single points in our DFT code, with a search for lower electronic states (96 atoms): 1,930 s on 16 vCPUs (Intel Xeon)."]}